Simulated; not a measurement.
{"formula": "Tl2CdSnSe4", "space_group": "I-42m", "property": "relaxed structure and ground state", "method": {"name": "RPBE", "program": "dft", "in_general": "The crystal is relaxed with density functional theory in a plane-wave PAW code, using RPBE, a GGA functional, with spin. DFT starts from a learned potential's guess (PET-MAD or PET-OMat) where that lies near the starting structure, and from the starting structure too where the guess goes far. A few collinear magnetic orders are tried wherever a moment survives, and the relaxation keeps the starting symmetry unless such an order lowers it. All this is at 0 K, for perfectly ordered crystals, without zero-point energy, spin–orbit coupling, a Hubbard U or long-range dispersion forces.", "caveats": ["Spin–orbit coupling, which is left out, may narrow this gap. In our tests on 202 insulators with thallium, pooled over methods from PBE and r²SCAN to hybrids and G₀W₀, it took 0.15 eV off the gap in the median, and up to 1.0."]}, "structure": {"cell": {"a": 8.543, "c": 7.137}, "sites": [["Tl", "4c", 0, 0.5, 0], ["Cd", "2a", 0, 0, 0], ["Sn", "2b", 0, 0, 0.5], ["Se", "8i", 0.1651, 0.1651, 0.2679]], "relaxed_in": "RPBE", "starting_structure": "a calculated one, made by putting other elements into a structure from the Materials Project or the Crystallography Open Database and relaxing it with the learned potential PET-OMat", "before_relaxation": {"space_group": "I-42m", "cell": {"a": 8.253, "c": 7.038}, "sites": [["Tl", "4c", 0, 0.5, 0], ["Cd", "2a", 0, 0, 0], ["Sn", "2b", 0, 0, 0.5], ["Se", "8i", 0.1704, 0.1704, 0.2661]]}}, "values": {"volume_Å3_per_atom": 32.55, "density_g_per_cm3": 6.09, "formation_energy_eV_per_atom": -0.45, "band_gap_eV": 1.04, "least_direct_gap_eV": 1.04, "magnetic_order": "none"}, "notes_on_the_results": {"notes": ["Relaxed Tl₂CdSnSe₄: space group I-42m, 8 atoms in the primitive cell, 32.55 Å³ per atom, 6.09 g/cm³", "Neighbours: Tl has 2 Tl at 3.57 Å (180° apart). Cd has 4 Se at 2.76 Å [CdSe₄ tetrahedron, angles 92 to 119°]. Sn has 4 Se at 2.59 Å [SnSe₄ tetrahedron, angles 101 to 114°]. Se has 1 Sn at 2.59 Å and 1 Cd at 2.76 Å (Sn–Se–Cd 83°). The shortest Cd–Sn distance is 3.57 Å.", "The strongest bonds, judged by their lengths, form chains, and the shortest contact between those is Tl–Se at 3.59 Å.", "Formation energy: −0.450 eV per atom, from hcp Tl (space group P6_3/mmc), hcp Cd (space group P6_3/mmc), grey Sn (space group Fd-3m) and trigonal Se (space group P3_121).", "Magnetism: no moments survive from a start with parallel spins.", "Band gap (RPBE): 1.04 eV, direct, at the zone-boundary point k = (1, 0, 0). Spin–orbit coupling, which is left out, may narrow this gap. In our tests on 202 insulators with thallium, pooled over methods from PBE and r²SCAN to hybrids and G₀W₀, it took 0.15 eV off the gap in the median, and up to 1.0. Here k is in the reciprocal axes of the conventional cell."]}, "run_times": {"this_calculation": ["The learned potential PET-MAD, first guess at the structure, which DFT may not use (8 atoms): 13 s on 4 vCPUs (AMD EPYC).", "RPBE single point (8 atoms, 45 k-points, spin-polarised): 14 s on 4 vCPUs (AMD EPYC).", "RPBE relaxation, 2 runs (8 atoms): 19 s (45 k-points, 7 steps) and 23 s (144 k-points, 4 steps) on 4 vCPUs (AMD EPYC).", "RPBE single point with band energies, 2 runs (8 atoms, 32 k-points): 7 s (bands at 3 k-points) and 14 s (bands at 36 k-points) on 4 vCPUs (AMD EPYC).", "Together these used 6.0 vCPU-minutes."]}}